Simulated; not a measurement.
{"formula": "GdOsIrSi2", "space_group": "I-4m2", "property": "plasma frequency and Fermi velocity", "method": {"name": "r²SCAN", "program": "The DFT code and BoltzTraP2 26.3.1", "known_error": "In our tests on 28 metals, its plasma frequencies missed the measured ones by 13% in the median and were mostly too high, most of all in the magnets Fe and FeSn, at 1.7 and 2.6 times the measured."}, "notes": ["BoltzTraP2 interpolated the bands from 988 irreducible k-points. The sums over the Fermi surface are at 300 K, without spin–orbit coupling. The plasma frequency is Drude's, unscreened. All electrons are taken to have one mean free path λ, which isn't calculated. Correlations that make electrons heavier are left out.", "These are the figures of the magnetic order that is given, and can change much with that order.", "The remaining notes are on the crystal's structure and ground state.", "r²SCAN can choose the wrong magnetic order in a metal."], "values": {"plasma_frequency_eV": 4.24, "rms_fermi_velocity_1e5_m_per_s": 6.19, "resistivity_times_mean_free_path_1e-16_ohm_m2": 17.5, "lowest_plasma_frequency_eV": 3.72, "highest_plasma_frequency_eV": 5.13, "resistivity_times_mean_free_path_along_best_axis_1e-16_ohm_m2": 12.0, "resistivity_times_mean_free_path_along_worst_axis_1e-16_ohm_m2": 22.7}, "structure": {"cell": {"a": 4.136, "c": 9.777}, "sites": [["Gd", "2a", 0, 0, 0], ["Os", "2c", 0, 0.5, 0.25], ["Ir", "2d", 0, 0.5, 0.75], ["Si", "4e", 0, 0, 0.3723]], "relaxed_in": "r²SCAN", "starting_structure": "a calculated one from the Open Quantum Materials Database"}, "ground_state": {"method": "r²SCAN", "program": "dft", "energy_above_hull_meV_per_atom": 0, "magnetic_order": "antiferromagnetic"}, "notes_on_the_results": {"notes": ["The plasma frequency is 3.72 eV in the ab plane and 5.13 along c, with a root mean square of 4.24. On their own k-mesh, these sums have 0.30 states per eV and atom at the Fermi level.", "The resistivity times λ is 22.7 × 10⁻¹⁶ Ω m² in the ab plane and 12.0 along c, with a harmonic mean of 17.5."]}, "run_times": {"this_property": ["r²SCAN single point with band energies, 6 runs (10 atoms, 576 k-points, spin-polarised): from 22 s (bands at 134 k-points) to 49 s (bands at 320 k-points) on 16 vCPUs (AMD EPYC), summing to 3.4 min.", "BoltzTraP2, band interpolation and Boltzmann transport, 3 runs (10 atoms, 12 bands): from 8 s (414 irreducible k-points) to 11 s (988 irreducible k-points) on 4 vCPUs (Intel Xeon), summing to 28 s.", "Together these used 56 vCPU-minutes."]}}